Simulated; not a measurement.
{"step": "H2O* → OH* + H*", "covered_by": "PF3*, 4 in the cell, or 3.6 a nm²", "face": "Mo(110)", "about": "Part of a network of reactions for the thermal atomic layer deposition of Mo on itself. The slab was cut from the crystal at rev-vdW-DF2's lattice (a = 3.149 Å), and is 6.7 Å thick, with its lowest 50% of atoms held. In rev-vdW-DF2's tests of this slab with Cl, CO and an adatom, a finer k-mesh than the energies' moved an energy of adsorption by up to 0.03 eV (1.5%), a wider cell (where the site was the same) by 0.02 eV (0.8%), and more held layers by 0.02 eV (0.9%), where the percentages are of those energies' mean size. ", "method": "Plane-wave PAW DFT in our DFT code. rev-vdW-DF2 made the structures and vibrations, from starts that learned potentials proposed, and r²SCAN+rVV10, optB88-vdW and RPBE are single points on those structures. optB88-vdW is close kin to rev-vdW-DF2, so their agreement shows little. RPBE has no dispersion, so it binds large fragments too weakly, to the slab and to each other. A star marks what is adsorbed. Energies are electronic, with no zero-point energy unless they say so. PET-MAD ran with D3 dispersion. The slab is Mo64, with its lowest 32 atoms held, in a cell of 1.12 nm² by 22.5 Å, with a dipole correction. Its k-mesh is 2×2 shifted for structures and 3×3 for energies, which are extrapolated from a Gaussian smearing of 0.2 eV. Each energy had a search for lower electronic states. rev-vdW-DF2's also tested for a magnet, and the other methods have spin only where it found one. In a bond or a structure the slab's atoms are marked (s) and the layer's (l), and z is from the slab's highest atom under the layer alone. Atoms count as bonded within 1.22 times the sum of their covalent radii plus 0.1 Å, and hollows of different stacking aren't told apart. Wavenumbers are with the slab held still, so by the reduced mass the stretch of a bond to one of its atoms is too low, by up to about half where that atom is much the lighter. The layer is held still too, so the stretch of a heavy atom's bond to one of its light atoms can be several times too low. The layer's copies are spectators, and whatever the equation names is added to them. Every structure has that same count, which stay whole on the slab but are arranged anew, and its energy is taken against the layer alone, as its own search arranged it, which needn't be the lowest way. What is added can squeeze the spectators into the rest of a small cell, which can cost more than on a wide face at this coverage. Only a metal atom that is added, bare or in a complex, may bond to spectators, and not if one of its ligands is their like. Any other bond to one counts as another species, and so as another step. Whether such a layer would form, or last at a process's temperature, isn't tested here. Each reactant and product is at its lowest found, in a cell of its own with the whole layer.", "the_layer_alone_in_rev-vdW-DF2": {"copies_by_their_bonds": {"P to 2 Mo": 4}}, "search": "The learned potential PET-MAD began 18 scans and 40 guesses with the bonds half made, tried tops in 64 further arrangements of the spectators, and refined the lowest. DFT tried 3 of its lowest paths, and a lower one may exist. Moves between sites, of the spectators too, are taken to be faster than the step.", "known_errors": ["Against 15 barriers of small molecules on Ru, Rh, Ir and NiAl, derived from measurements (three are those of functionals that match molecular beams, one of them RPBE), the mean absolute error was 0.41 eV (46% of the mean size) in rev-vdW-DF2, 0.50 (55%) in r²SCAN+rVV10, 0.35 (39%) in optB88-vdW and 0.16 (18%) in RPBE. On average rev-vdW-DF2 put the 7 from the gas 0.56 eV (77%) too low, the 5 splittings on the surface 0.29 eV (31%) too low and the 3 recombinations 0.28 eV (22%) too high. In rev-vdW-DF2, 29 differences between them of over 0.2 eV (0.87 on average) were 58% off, and 86% had the right sign. So rev-vdW-DF2 missed our pass mark (0.2 eV and 25%, with differences under 50% off and 85% right in sign). RPBE met it. Trends between faces are barely tested. No measured case had a halogen, a precursor or a large ligand, or was on Mo or a silicide.", "That check is of clean faces. Among spectators only two values were checked, water's binding among O on Ru and CO's barrier to burning among O on Rh (with 0.44 of a layer, against the measured 0.5), and the mean absolute error was 0.18 eV (20% of the mean size) in rev-vdW-DF2, 0.33 (37%) in r²SCAN+rVV10, 0.18 (21%) in optB88-vdW and 0.27 (30%) in RPBE. These are too few for a pass.", "A lower arrangement may exist. A fragment that is no step's reactant has seldom had such a start.", "Of 161 random states and tops on covered faces, a search twice as long from another seed found one lower by over 0.1 eV for 29 (18%), by 1.12 eV at most, and only a higher one for 25. It found one for 1 of the 2 that had none.", "In 14 random cases with no spin in the narrower cells, VASP's r²SCAN+rVV10 gave the saddles' heights over their two ends within 0.008 eV of this program's on average (1.0% of their mean size), and 0.04 eV at worst."], "outcome": "The top is a saddle that was converged on DFT's forces, with a negative curvature along its mode. DFT relaxations from its two sides gave the structures before and after it. Those could stop at 0.05 eV/Å, so either may be a shelf and no true minimum.", "top_above_the_reactants_eV": {"covered": {"rev-vdW-DF2": 0.49, "r²SCAN+rVV10": 0.57, "optB88-vdW": 0.49, "RPBE": 0.32, "range": "0.25 eV, 53% of their mean size (0.08 eV without RPBE)"}, "clean": {"rev-vdW-DF2": 0.37, "r²SCAN+rVV10": 0.37, "optB88-vdW": 0.4, "RPBE": 0.54}}, "top_above_the_free_molecule_eV": {"covered": {"rev-vdW-DF2": -0.55, "r²SCAN+rVV10": -0.53, "optB88-vdW": -0.57, "RPBE": -0.21, "range": "0.36 eV, 77% of their mean size (0.04 eV without RPBE)", "signs": "agree"}, "clean": {"rev-vdW-DF2": -0.31, "r²SCAN+rVV10": -0.43, "optB88-vdW": -0.28, "RPBE": 0.25}}, "top_above_the_products_eV": {"covered": {"rev-vdW-DF2": 1.72, "r²SCAN+rVV10": 1.97, "optB88-vdW": 1.71, "RPBE": 1.47, "range": "0.50 eV, 29% of their mean size (0.26 eV without RPBE)"}, "clean": {"rev-vdW-DF2": 1.81, "r²SCAN+rVV10": 1.95, "optB88-vdW": 1.86, "RPBE": 1.71}}, "reaction_energy_eV": {"covered": {"rev-vdW-DF2": -1.23, "r²SCAN+rVV10": -1.4, "optB88-vdW": -1.22, "RPBE": -1.15, "range": "0.25 eV, 20% of their mean size (0.18 eV without RPBE)", "signs": "agree"}, "clean": {"rev-vdW-DF2": -1.43, "r²SCAN+rVV10": -1.58, "optB88-vdW": -1.45, "RPBE": -1.17}}, "rise_of_the_top_from_the_clean_face_eV": {"rev-vdW-DF2": -0.24, "r²SCAN+rVV10": -0.1, "optB88-vdW": -0.29, "RPBE": -0.46, "range": "0.36 eV, 132% of their mean size (0.19 eV without RPBE)", "signs": "agree"}, "rates": {"about": "By transition-state theory, at kT/h over the highest in free energy of the top and the two sides, with no tunnelling, diffusion or count of equivalent paths. Where two fragments meet, a constant is per site, and is to be multiplied by both coverages. The adsorbate's atoms vibrate harmonically on a rigid slab, with imaginary modes and those under 50 cm⁻¹ raised to that, which understates the entropy of what is loosely bound. They leave out the layer's own vibrations and the entropy of its arrangements.", "°C": [200, 300, 400], "forward": {"rev-vdW-DF2_zero_point_change_to_the_top_eV": -0.2, "rev-vdW-DF2_prefactor_over_the_top_at_300_°C_per_s": "8.9e+12", "log10_rate_constant_per_s": {"rev-vdW-DF2": [9.8, 10.4, 10.8], "r²SCAN+rVV10": [9.0, 9.8, 10.3], "optB88-vdW": [9.8, 10.4, 10.9], "RPBE": [11.6, 11.9, 12.1], "range": [2.6, 2.1, 1.8], "range_without_RPBE": [0.8, 0.6, 0.6]}}, "backward": {"rev-vdW-DF2_zero_point_change_to_the_top_eV": -0.07, "rev-vdW-DF2_prefactor_over_the_top_at_300_°C_per_s": "2.2e+13", "log10_rate_constant_per_s": {"rev-vdW-DF2": [-4.4, -1.2, 1.0], "r²SCAN+rVV10": [-6.9, -3.3, -0.8], "optB88-vdW": [-4.2, -1.1, 1.1], "RPBE": [-1.7, 1.0, 2.9], "range": [5.2, 4.3, 3.7], "range_without_RPBE": [2.7, 2.2, 1.9]}}, "from_the_gas": {"about": "Of an ideal gas that is trapped at every collision, and then either leaves or takes this step, on 15 sites a nm². It assumes a free way to where the path begins, which may be a ready hole in the layer, so the real chance may be orders of magnitude lower.", "collisions_per_site_and_s_at_10_Pa": [19000.0, 17000.0, 16000.0], "log10_chance_per_collision_if_the_way_in_is_free": {"rev-vdW-DF2": [0.0, 0.0, 0.0], "r²SCAN+rVV10": [0.0, 0.0, 0.0], "optB88-vdW": [0.0, 0.0, 0.0], "RPBE": [-0.3, -0.6, -0.9], "range": [0.3, 0.6, 0.9], "range_without_RPBE": [0.0, 0.0, 0.0]}}}, "in_rev-vdW-DF2": {"apart": {"H2O*": "O to 2 Mo", "H*": "H to 3 Mo", "OH*": "O to 3 Mo"}, "along_the_path": {"before": {"eV_against_the_top_on_the_structures_mesh": -0.41, "parting_O1–H2_Å": 0.98, "bonded": "O to 2 Mo"}, "top": {"eV_against_the_top_on_the_structures_mesh": 0.0, "parting_O1–H2_Å": 1.21, "bonded": "O to 2 Mo"}, "after": {"eV_against_the_top_on_the_structures_mesh": -1.63, "parting_O1–H2_Å": 2.7, "bonded": "O to 3 Mo; H to 3 Mo"}}, "at_the_top": {"bonds_to_the_slab_Å": {"O1–Mo(s)": [2.27, 2.29]}, "own_bonds_Å": {"O1–H2": 1.21, "O1–H3": 0.98}, "bader_charge_e": -0.3, "bader_charges_e": {"O1": -1.15, "H2": 0.25, "H3": 0.6}, "work_function_eV": {"the_layer_alone": 5.43, "with_it": 5.4}, "wavenumbers_cm-1": "1215i 166 226 393 513 653 870 1255 3498", "to_the_nearest_spectators_Å": ["H3–F(l) 2.30", "H3–F(l) 2.50", "H2–P(l) 2.73"], "structure_Å": "O1 0.00 0.00 1.72; H2 -0.72 0.95 1.54; H3 -0.09 -0.50 2.57; Mo(s) -1.35 -0.39 -0.06; Mo(s) 1.45 -0.43 0.01; F(l) 1.25 -2.24 3.22; F(l) -1.90 -2.13 3.12; P(l) -2.42 2.97 2.24"}}, "doubts": ["The barrier to getting through the layer from the gas has no estimate here, and may be what limits this step."], "run_times": ["a search for a fragment's layers with the learned potential PET-MAD (100 atoms): 1,724 s on 16 vCPUs (AMD EPYC).", "anneals by molecular dynamics, and relaxations with a learned potential, and not DFT (80 atoms): 136 s on one shared H100.", "relaxations with a learned potential, and not DFT (80 atoms): 2 s on one shared H100.", "rev-vdW-DF2 relaxation of a slab in our DFT code, 4 runs (80 atoms): 126 to 213 s each on 16 vCPUs (AMD EPYC).", "rev-vdW-DF2 single point on a slab in our DFT code, with a search for lower electronic states, 3 runs (80 to 83 atoms): 33 to 308 s each on 16 vCPUs (AMD EPYC).", "a search for a fragment's poses with the learned potential PET-MAD (67 atoms): 46 s on 16 vCPUs (AMD EPYC).", "a search for a step's saddles with the learned potential PET-MAD, 2 runs (67 to 83 atoms): 572 to 1,058 s each on 16 vCPUs (AMD EPYC).", "a search for a fragment's poses among spectators with the learned potential PET-MAD (83 atoms): 402 s on 16 vCPUs (AMD EPYC).", "rev-vdW-DF2 search for a saddle and its ends in our DFT code, with the learned potential PET-MAD choosing the steps (83 atoms): 1,881 s on 16 vCPUs (Intel Xeon).", "r²SCAN+rVV10 single point on a slab in our DFT code, with a search for lower electronic states, 2 runs (80 to 83 atoms): 118 to 209 s each on 16 vCPUs (AMD EPYC, Intel Xeon).", "optB88-vdW single point on a slab in our DFT code, with a search for lower electronic states, 2 runs (80 to 83 atoms): 39 to 207 s each on 16 vCPUs (AMD EPYC, Intel Xeon).", "RPBE single point on a slab in our DFT code, with a search for lower electronic states, 2 runs (80 to 83 atoms): 34 to 40 s each on 16 vCPUs (AMD EPYC).", "rev-vdW-DF2 force constants of an adsorbate by finite differences in our DFT code (83 atoms): 384 s on 16 vCPUs (Intel Xeon)."]}